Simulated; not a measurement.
{"formula": "YbFe2O4", "space_group": "C2/m", "property": "a calculation that gave no result", "of": {"calculation": "harmonic phonons", "settings": {"functional": "r2SCAN+U", "listed": true}}, "method": {"name": "harmonic phonons, for the crystal as relaxed in r²SCAN+U (U = 2.5 eV on Fe)", "program": "dft"}, "notes": ["The remaining notes are on the crystal's structure and ground state.", "A real form can lie above another if it is made at high pressure or temperature. DFT can also misrank two forms, as r²SCAN puts rutile above anatase, and hcp Co above bcc.", "r²SCAN binds trivalent Yb too weakly, by about 0.6 eV for each Yb atom beyond its usual error, and divalent YbCl₂ by 0.4, in our tests against measurement. It also puts Yb's filled 4f levels too high, which narrows the gap of a compound of divalent Yb or closes it.", "r²SCAN+U can choose the wrong magnetic order, or give one to a crystal that really has none.", "With a U, an order of the d orbitals can distort a crystal far more than it really does."], "caution": "The crystal's structure or ground state is in some doubt; see the notes after the results.", "structure": {"cell": {"a": 5.996, "b": 3.456, "c": 8.594, "beta": 103.11}, "sites": [["Yb", "2a", 0, 0, 0], ["Fe", "4i", 0.2155, 0, 0.6432], ["O", "4i", 0.1293, 0, 0.3876], ["O", "4i", 0.2924, 0, 0.8727]], "relaxed_in": "r²SCAN+U (U = 2.5 eV on Fe)", "starting_structure": "a measured one from the Crystallography Open Database"}, "ground_state": {"method": "r²SCAN+U", "program": "dft", "energy_above_hull_meV_per_atom": 29, "magnetic_order": "ferrimagnetic", "kind_of_order_is_decided_in_this_method": false}, "notes_on_the_results": {"notes": ["The spectrum isn't settled, since with the k-points and the smearing of the runs for the forces, and no atom moved, a moment ended 3.7 μB from its value in the relaxed crystal.", "The remaining notes are on the crystal's structure and ground state.", "The crystal's structure is within 0.1 Å of space group R-3m.", "The crystal's relaxation began in space group R-3m with 7 atoms in the primitive cell, and didn't keep that symmetry.", "One compound that might be among its lowest competing phases, Yb₄Fe₉O₁₇ (structure by analogy, space group C2, with 30 atoms in its primitive cell), went uncalculated, so the energy above the hull may be too low.", "Another structure of this formula, one from the Materials Project in space group P2/m, lies 10 meV per atom below the crystal.", "The lowest calculated mixture of competing phases rests on the fitted energy of Fe, with which that metal's compounds are usually off by 0.1 eV for each of its atoms, and seldom by over 0.3. Alloys and other metal-rich compounds of Fe are left out in r²SCAN+U, and one of them might lower the mixture.", "The magnetic order is undecided, since the lowest states are too close to rank with confidence.", "The crystal comes out as a metal with its U, which suits insulators: a U favours moments, and an order of charges or orbitals that would open a gap can be missed."]}, "run_times": {"this_calculation": ["r²SCAN+U single point (14 atoms, 256 k-points, spin-polarised): 1.9 h on 16 vCPUs (AMD EPYC)."]}}